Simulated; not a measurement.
{"formula": "MgZrNiIr", "space_group": "F-43m", "property": "Mössbauer parameters", "of": {"nucleus": "193Ir"}, "method": {"name": "r²SCAN", "program": "dft", "known_error": "In our tests its isomer shifts missed 7 measured ones by 0.12 mm/s on average, of a range of 2.5, but none was in an alloy."}, "notes": ["The parameters are for atoms at rest. They are calculated with harder PAW data than usual. Velocities are for the γ ray of 73 keV.", "The isomer shift is against Ir metal, from the density at the nucleus by a straight line that is fitted to the measured shifts of 7 sites. So few sites make the known error itself unsure, and five of them are complex ions, which we calculated in salts of our own choice.", "The values leave out spin–orbit coupling."], "structure": {"cell": {"a": 6.319}, "sites": [["Mg", "4a", 0, 0, 0], ["Zr", "4b", 0.5, 0.5, 0.5], ["Ni", "4c", 0.25, 0.25, 0.25], ["Ir", "4d", 0.75, 0.75, 0.75]], "relaxed_in": "r²SCAN", "starting_structure": "a calculated one from the Alexandria database"}, "values": {"sites": {"Ir": {"isomer_shift_mm_per_s": 1.76, "quadrupole_splitting_mm_per_s": 0}}}, "ground_state": {"method": "r²SCAN", "program": "dft", "energy_above_hull_meV_per_atom": 26, "magnetic_order": "none"}, "notes_on_the_results": {"notes": ["By Löwdin's projections, Ir's d orbitals hold 8.27 electrons. These counts move charge from anions to cations, so they compare only between sites with like neighbours, and to about 0.03 electron."]}, "run_times": {"this_property": ["r²SCAN single point with electric field gradients, 2 runs (4 atoms, 800 eV cutoff): 50 s (18×18×18 k-mesh) and 1.8 min (25×25×25 k-mesh) on 4 vCPUs (AMD EPYC).", "r²SCAN single point (4 atoms, 15×15×15 k-mesh): 13 s on 4 vCPUs (AMD EPYC).", "Together these used 11 vCPU-minutes."]}}